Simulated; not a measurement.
{"material": "amorphous La₃₉Si₃₆Al₂₅ oxide", "nominal_atomic_percent": {"Al": 9.33, "La": 14.55, "O": 62.69, "Si": 13.43}, "how_its_cells_were_made": "The learned potential PET-MAD-S 1.6 cooled 6 melts of about 100 atoms (starting temperature 3700 to 4300 K) at 81 to 94 K/ps, with its pressure corrected to DFT's, to 45% of their starting temperature, and then to 300 K in a few ps. VASP, in r²SCAN+rVV10 without spin, then relaxed each glass's atoms and volume at 0 K. Springs kept the hot anions from pairing. So fast a quench leaves more disorder than a real glass has, and the composition may really crystallise or unmix.", "cell": "Number 5 of 6. One cell's values scatter about the glass's.", "atoms_in_the_cell": {"Al": 10, "La": 14, "O": 62, "Si": 13}, "structure": {"method": "A learned potential's quench, last relaxed in r²SCAN+rVV10 by our DFT code.", "cubic_cell_side_angstrom": 11.04, "positions_angstrom": {"Al": [[8.4, 9.53, 9.04], [7.93, 3.71, 4.16], [2.18, 8.11, 6.91], [8.39, 4.46, 1.48], [10.08, 1.53, 5.67], [4.51, 7.58, 5.88], [7.28, 4.69, 10.1], [7.58, 6.63, 7.65], [6.1, 9.88, 7.18], [5.67, 5.28, 5.43]], "La": [[3.88, 10.27, 4.07], [0.08, 4.23, 10.22], [2.09, 6.12, 3.85], [0.4, 0.12, 9.12], [3.93, 3.49, 10.26], [3.0, 2.76, 5.77], [9.96, 1.02, 2.49], [6.43, 2.7, 7.57], [10.01, 7.29, 0.85], [3.02, 10.03, 0.61], [6.15, 1.3, 1.43], [4.96, 7.01, 9.37], [8.99, 6.88, 4.32], [5.49, 6.32, 2.18]], "O": [[4.11, 1.86, 8.02], [7.25, 9.95, 1.81], [1.96, 9.53, 2.75], [10.18, 2.04, 9.65], [1.15, 5.96, 0.78], [8.02, 8.88, 4.27], [9.24, 7.06, 7.08], [9.35, 5.63, 2.4], [5.11, 10.38, 8.52], [9.19, 2.54, 6.82], [3.83, 5.72, 0.01], [8.41, 1.18, 0.52], [10.38, 9.54, 2.23], [1.96, 4.79, 8.67], [10.97, 2.02, 4.3], [6.88, 5.13, 4.13], [0.32, 9.96, 4.75], [10.1, 9.04, 8.59], [0.03, 2.76, 1.26], [7.25, 8.75, 7.96], [10.45, 6.66, 9.58], [8.31, 8.92, 10.68], [7.6, 2.8, 9.66], [1.39, 9.6, 7.22], [4.46, 6.26, 4.63], [6.73, 4.76, 0.81], [5.67, 4.44, 9.19], [4.55, 3.14, 1.62], [2.45, 0.39, 5.62], [4.58, 10.83, 1.92], [6.14, 6.61, 6.56], [8.99, 4.72, 10.88], [7.29, 6.39, 9.37], [8.46, 0.23, 9.08], [2.75, 8.09, 5.26], [7.07, 2.41, 4.99], [2.71, 10.98, 9.39], [0.79, 0.31, 0.48], [5.0, 3.88, 6.17], [8.23, 3.06, 2.57], [3.21, 7.07, 2.03], [9.27, 4.49, 5.12], [1.79, 4.96, 5.98], [8.87, 0.53, 4.86], [2.57, 7.95, 10.61], [5.56, 8.53, 3.28], [2.77, 3.89, 3.51], [0.18, 7.57, 3.61], [3.66, 7.42, 7.5], [7.96, 4.77, 7.36], [5.66, 8.34, 0.22], [1.81, 2.49, 10.42], [6.49, 11.03, 3.91], [10.68, 4.62, 7.49], [2.4, 1.71, 1.9], [0.11, 0.67, 6.76], [6.74, 0.36, 6.53], [7.67, 7.44, 1.67], [4.12, 1.76, 3.91], [5.17, 9.2, 5.9], [4.82, 1.16, 10.42], [0.8, 6.99, 7.41]], "Si": [[9.3, 4.15, 6.72], [7.15, 8.68, 0.75], [7.31, 0.8, 5.09], [4.18, 0.55, 9.02], [1.25, 1.85, 0.75], [2.59, 6.67, 0.56], [1.15, 5.29, 7.39], [8.66, 1.59, 10.01], [0.48, 9.16, 3.3], [3.47, 2.66, 2.72], [6.86, 9.46, 3.36], [1.11, 10.65, 6.0], [10.36, 7.46, 8.21]]}}, "density": {"method": "The volume that VASP's r²SCAN+rVV10 gave after the learned potential's quench.", "known_error": "It was 4% from the measured density (root mean square) in 45 oxide glasses and dense films.", "g_per_cm3": 4.41}, "thermal_conductivity": {"method": "Calculated by the harmonic theory of Allen and Feldman, in r²SCAN+rVV10 without spin, by our plane-wave PAW DFT code. That relaxed the cell's atoms again at its volume, to 0.003 eV/Å, and found its force constants by perturbation theory, at 500 eV and Γ. They were interpolated to 4×4×4 wavevectors, with the long-ranged forces of the Born charges. A mode's diffusivity sums its couplings to the others by the heat flux, and we gave that sum's delta function a Gaussian's standard deviation of 1.3 meV, which is four spacings of the lower half of the modes. The modes have Bose–Einstein statistics, and the structure is frozen at every temperature. Anharmonicity, the long free paths of sound waves, any electrons' heat and a film's interfaces are left out.", "known_error": "It usually reads low, and it failed its check on films. For about 55 bulk oxide glasses at room temperature, it gave a median 0.8 of the measured value, and 0.65 to 1.1 for eight in ten. About a quarter of those were measured as diffusivities, which we multiplied by our own heat capacities. For 19 oxide and nitride films the median was 0.8 too, but that range was 0.5 to 1.6, and it predicted the changes between one laboratory's films no better than assuming none. In–Zn and In–Ga–Zn oxides read 0.45 to 0.75, and no oxide of Hf or Zr could be checked. Other temperatures are nearly unchecked, and the cold values can be much lower still, as Si₃N₄'s was at 100 K.", "at_300_k_w_per_m_k": 0.701, "along_x_y_and_z_at_300_k_w_per_m_k": [0.692, 0.733, 0.677], "by_temperature_w_per_m_k": {"100 K": 0.371, "150 K": 0.5, "200 K": 0.59, "250 K": 0.654, "300 K": 0.701, "400 K": 0.763, "500 K": 0.799, "600 K": 0.822}}, "dielectric_response": {"method": "Perturbation theory in r²SCAN+rVV10 by our DFT code, on a shifted 2×2×2 mesh, with the ions' part from the harmonic modes at Γ. One soft mode can dominate that part in a cell.", "known_error": "These weren't themselves checked against measurements. In 356 oxide cells both constants were a median 2% above those of a method in VASP, whose static constant erred by about 25% against measured oxides. That one was 1.6 to 1.8 times too high for five of nine films with much La or Zr, and only 0.4 to 0.6 of the four highest measured constants, those of Nb₂O₅, SrTa₂O₆, LaLuO₃ and a bismuth borate.", "electronic_dielectric_constant": 3.2, "static_dielectric_constant": 13.2, "mean_born_charges_e": {"Al": 2.74, "La": 4.0, "O": -2.01, "Si": 3.18}}, "run_times": ["r²SCAN+rVV10 relaxation, perturbation theory with a field and Allen–Feldman sums in our DFT code (99 atoms): 464 s on 16 vCPUs (AMD EPYC)."]}